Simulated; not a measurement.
{"title": "The residual resistivity of MoSi2 (C11b) with N between the sites, 3.2 for each 100 of all its sites", "composition, at.%": {"Mo": 32.3, "Si": 64.6, "N": 3.1}, "the perfect crystal": "MoSi2 (C11b), I4/mmm (139)", "series": ["The residual resistivity of MoSi2 (C11b) with N between the sites", "The residual resistivity of MoSi2 (C11b) with defects, about 3 for each 100 of all the crystal's sites", "The residual resistivity of conductors with N between the sites, about 3 for each 100 of all the crystal's sites"], "method": "The Kubo–Greenwood formula, summed by our own script on the levels and velocities of plane-wave PAW DFT in VASP 6.6.1, in r²SCAN, PBEsol and LDA, all on structures that PBEsol relaxed at 520 eV on 2×2×2 k-points. Each method has one self-consistent run on each cell, on 8 other inequivalent k-points, at 400 eV, with a Gaussian smearing of 0.1 eV and the PBE PAW datasets N, Si and Mo. The runs have no spin, and no moments were tried. A periodic cell conducts perfectly by itself, so each one's conductivity, as a mean over directions, was summed with an added scattering rate η of 0.1 to 0.5 eV (a Lorentzian's half width), and fitted to 1/(ρ + aη) + cη. The result is the cells' mean ρ, and the extrapolation is our own. The atoms are at rest, so it leaves out phonons, as well as grain boundaries, surfaces, spin–orbit coupling and localisation beyond the cell.", "structures found by": "Three supercells of different shapes each had 63 Mo and 126 Si sites. In each, 6 N atoms were put at random, but at least 2.45 Å apart, on images of one place. That place is the lowest that the learned potential PET-MAD found for a lone one, by relaxing it from 8 holes and points between neighbours. Each cell was shaken and relaxed on PET-MAD, and PBEsol then relaxed its atoms and its cell. The disorder is frozen in, and wasn't annealed. We didn't calculate whether the crystal would hold so much, or would hold it in this form, so a real film may instead have other defects, clusters or a second phase.", "our tests": "We compared about 680 of our results with about 3 defects for each 100 sites, in PBEsol, with the dilute limit by another method and program, which they needn't match exactly. In hosts with ample carriers, about 530 defects with no spin gave a median of 0.99 times that limit, with four fifths between 0.78 and 1.22 times, and all between 0.3 and 2.5. Another 70 weak scatterers, whose limit is under 5 µΩ·cm, gave 0.8 to 2.3 times, and 34 that were run with spin 0.2 to 1.9. In semimetals and other hosts with few carriers, 46 gave 0.1 to 3.3 times. That leaves out the cases that we call unresolved and ten whose guests lay in another place, and no larger amount was compared. The functionals share these errors, so their spread is no bound on them.", "lab check": "This method narrowly passed its lab check on crystals. r²SCAN (or PBEsol, for three with moments) was off by a factor of 1.32 on average, where our limit for passing is 1.35, against the measured residual resistivities of 21 crystals with 2 to 26% of vacancies or solutes. It gave 0.6 to 1.3 times the measured value, but 3.5 times for one nitride whose perfect crystal is unstable. It put in the right order all ten pairs that differ only in amount, and whose measured values differ by over 20%. None had interstitials or exchanged atoms, and none was of NiAl, TiN, Ru, Mo, Rh or Ir.", "doubts": ["Some of these results are doubtful; see the notes after them."], "results": {"r²SCAN": {"the residual resistivity, in µΩ·cm": 156, "the same from each cell alone, µΩ·cm": [171, 103, 196], "the same from η of 0.2 to 0.6 eV, µΩ·cm": 246, "the same for the perfect crystal, which should give zero, µΩ·cm": 3.7, "states at the Fermi level, per eV and atom": 0.1, "the perfect crystal's states there": 0.068}, "PBEsol": {"the residual resistivity, in µΩ·cm": 165, "the same from each cell alone, µΩ·cm": [183, 111, 203], "the same from η of 0.2 to 0.6 eV, µΩ·cm": 256, "the same for the perfect crystal, which should give zero, µΩ·cm": 3.2, "states at the Fermi level, per eV and atom": 0.11, "the perfect crystal's states there": 0.081}, "LDA": {"the residual resistivity, in µΩ·cm": 166, "the same from each cell alone, µΩ·cm": [185, 111, 201], "the same from η of 0.2 to 0.6 eV, µΩ·cm": 256, "the same for the perfect crystal, which should give zero, µΩ·cm": 3.1, "states at the Fermi level, per eV and atom": 0.12, "the perfect crystal's states there": 0.082}}, "the methods' range, as % of their mean": 6, "the resistivity over the number of defects for each 100 of all the sites, µΩ·cm": {"r²SCAN": 49, "PBEsol": 52, "LDA": 52}, "each element's rough share of the states at the Fermi level within the atoms' spheres, in r²SCAN, %": {"Mo": 87, "Si": 11, "N": 2}, "the relaxed cells, in PBEsol": {"density, g/cm³": 6.26, "the perfect crystal's density, g/cm³": 6.35, "swelling over the perfect crystal with as many sites, % by volume (unsure by 0.5 points or more)": 2.2, "a guest's mean number of host atoms within 1.25 times its distance from the second nearest": {"Si": 2.3, "Mo": 2.0}, "the largest principal strain of any cell against the perfect crystal, at equal volumes, % (unsure by up to 2 points)": 0.6, "rms move of the atoms from their sites, Å": 0.09, "shortest and typical distance from an atom of the first element to the nearest of the second, Å": {"N–N": [2.59, 5.04], "N–Mo": [1.99, 2.05], "N–Si": [1.76, 1.76], "Mo–Mo": [3.01, 3.17], "Mo–Si": [2.4, 2.55], "Si–Si": [2.46, 2.58]}}, "the first cell": {"vectors, Å": [[-11.243, 4.794, 3.944], [6.44, 9.591, 7.93], [1.591, 7.992, -11.877]], "atoms, Å": [["N", -6.57, 4.79, 2.93], ["N", -3.24, 4.78, -3.08], ["N", -1.59, 12.79, -3.06], ["N", -9.16, 4.79, 2.75], ["N", -6.4, 11.18, -3.03], ["N", 3.23, 17.58, -3.14], ["Si", 1.6, 8.0, -9.21], ["Si", 1.62, 7.99, -6.58], ["Si", -1.58, 11.17, -9.2], ["Si", -1.6, 11.16, -6.6], ["Si", -1.48, 4.79, -1.22], ["Si", -1.59, 4.78, 1.32], ["Si", 0.02, 6.4, -5.28], ["Si", 0.01, 6.39, -2.63], ["Si", 1.6, 11.19, -9.19], ["Si", 1.6, 11.2, -6.59], ["Si", 1.62, 4.79, -1.29], ["Si", 1.63, 4.79, 1.33], ["Si", -6.4, 12.75, -5.11], ["Si", -6.43, 12.88, -2.52], ["Si", -6.43, 6.52, 2.57], ["Si", -4.81, 14.44, -6.51], ["Si", -4.82, 7.97, -1.28], ["Si", -4.79, 7.98, 1.29], ["Si", -3.18, 9.52, -5.29], ["Si", -3.19, 9.54, -2.62], ["Si", -3.12, 12.78, -5.27], ["Si", -3.28, 12.79, -2.53], ["Si", -3.22, 6.39, 2.66], ["Si", -3.22, 6.42, 5.26], ["Si", -1.55, 7.98, -1.27], ["Si", -1.58, 7.97, 1.33], ["Si", 0.03, 9.56, -5.27], ["Si", 0.02, 9.58, -2.62], ["Si", -0.05, 12.79, -5.28], ["Si", 0.1, 12.8, -2.56], ["Si", 0.01, 6.39, 2.67], ["Si", -0.01, 6.41, 5.26], ["Si", 1.62, 7.99, -1.28], ["Si", 1.63, 7.99, 1.33], ["Si", 3.18, 9.61, -5.21], ["Si", 3.21, 9.6, -2.63], ["Si", 3.19, 12.81, -5.24], ["Si", 3.2, 12.81, -2.65], ["Si", 3.21, 6.39, 2.67], ["Si", 3.2, 6.41, 5.27], ["Si", -8.14, 11.19, -1.22], ["Si", -8.03, 11.18, 1.32], ["Si", -6.43, 15.98, -5.22], ["Si", -6.44, 15.99, -2.63], ["Si", -6.43, 9.58, 2.65], ["Si", -6.44, 9.58, 5.26], ["Si", -4.71, 11.15, -1.2], ["Si", -4.82, 11.18, 1.32], ["Si", -4.82, 8.03, 6.6], ["Si", -3.23, 16.0, -2.63], ["Si", -3.21, 9.58, 2.66], ["Si", -3.22, 9.59, 5.23], ["Si", -1.59, 11.08, -1.21], ["Si", -1.6, 11.18, 1.33], ["Si", -1.62, 8.01, 6.54], ["Si", -0.02, 16.0, -2.64], ["Si", 0.0, 9.59, 2.66], ["Si", -0.02, 9.6, 5.24], ["Si", 1.61, 11.18, -1.27], ["Si", 1.61, 11.2, 1.31], ["Si", 1.61, 8.04, 6.58], ["Si", 3.21, 15.9, -2.58], ["Si", 3.21, 9.61, 2.65], ["Si", 3.22, 9.6, 5.25], ["Si", 4.8, 11.21, -1.3], ["Si", 4.8, 11.21, 1.29], ["Si", 4.87, 7.98, 6.58], ["Si", 6.46, 15.98, -2.65], ["Si", -6.43, 12.79, 2.66], ["Si", -6.44, 12.78, 5.24], ["Si", -4.8, 14.42, -1.25], ["Si", -4.83, 14.4, 1.31], ["Si", -4.84, 17.59, -1.3], ["Si", -4.84, 17.6, 1.3], ["Si", -4.85, 11.17, 6.58], ["Si", -4.86, 11.16, 9.18], ["Si", -3.22, 12.79, 2.66], ["Si", -3.24, 12.78, 5.23], ["Si", -1.62, 14.5, -1.21], ["Si", -1.62, 14.39, 1.32], ["Si", -1.63, 17.59, -1.3], ["Si", -1.63, 17.6, 1.32], ["Si", -1.65, 11.19, 6.56], ["Si", -1.64, 11.18, 9.19], ["Si", -0.03, 12.78, 2.63], ["Si", -0.02, 12.77, 5.25], ["Si", 1.57, 14.43, -1.27], ["Si", 1.57, 14.4, 1.31], ["Si", 1.5, 17.59, -1.24], ["Si", 1.61, 17.58, 1.32], ["Si", 1.59, 11.14, 6.58], ["Si", 1.67, 11.26, 9.28], ["Si", 3.2, 12.84, 2.61], ["Si", 3.22, 12.68, 5.34], ["Si", 4.85, 14.4, -1.29], ["Si", 4.84, 14.4, 1.31], ["Si", 4.95, 17.58, -1.23], ["Si", -1.6, 7.97, -6.62], ["Si", 4.92, 11.2, 6.59], ["Si", -1.54, 1.6, 1.31], ["Si", 6.43, 12.79, 2.61], ["Si", -0.03, 3.21, -2.68], ["Si", -4.84, 14.39, 6.56], ["Si", -4.89, 14.39, 9.09], ["Si", -3.23, 15.99, 2.66], ["Si", -3.23, 15.99, 5.23], ["Si", -1.67, 20.62, -1.41], ["Si", -8.04, 11.13, -6.54], ["Si", -1.63, 14.38, 6.53], ["Si", -1.74, 14.37, 8.99], ["Si", -0.03, 16.01, 2.64], ["Si", -0.01, 15.99, 5.26], ["Si", -4.86, 11.05, -9.3], ["Si", -4.77, 11.1, -6.51], ["Si", -4.94, 4.77, -1.27], ["Si", -4.72, 4.77, 1.22], ["Si", -3.22, 6.36, -5.3], ["Si", -3.2, 6.48, -2.58], ["Si", -3.23, 19.17, 2.64], ["Si", -9.65, 9.58, -2.66], ["Si", -9.66, 6.53, 2.55], ["Si", -8.0, 14.42, -6.53], ["Si", -8.08, 7.99, -1.31], ["Si", -8.05, 8.0, 1.28], ["Si", -6.43, 9.6, -5.27], ["Si", -6.43, 9.48, -2.57], ["Mo", -11.1, 4.8, 3.92], ["Mo", -3.19, 3.17, -0.03], ["Mo", -1.43, 4.8, -4.06], ["Mo", 0.01, 6.39, -7.9], ["Mo", 0.05, 3.17, 0.03], ["Mo", -9.64, 9.58, 0.03], ["Mo", -6.37, 12.77, -7.51], ["Mo", -6.46, 6.4, 0.01], ["Mo", -4.83, 7.98, -3.93], ["Mo", -3.22, 9.57, -7.97], ["Mo", -3.18, 12.78, -7.87], ["Mo", -3.19, 6.38, -0.02], ["Mo", -1.6, 7.93, -3.92], ["Mo", 0.03, 9.59, -7.9], ["Mo", -1.6, 4.8, 3.95], ["Mo", 0.04, 6.39, 0.04], ["Mo", 1.59, 8.01, -3.91], ["Mo", 3.21, 9.59, -7.84], ["Mo", 3.2, 12.79, -7.89], ["Mo", -8.03, 11.17, 3.95], ["Mo", -8.21, 11.17, -4.03], ["Mo", -8.02, 7.96, 3.95], ["Mo", -6.42, 9.58, -0.01], ["Mo", -4.58, 11.16, -4.0], ["Mo", -4.85, 7.98, 3.94], ["Mo", -3.2, 9.54, 0.04], ["Mo", -1.57, 10.98, -4.04], ["Mo", -1.61, 7.99, 3.93], ["Mo", 0.03, 9.57, 0.04], ["Mo", 1.59, 11.21, -3.93], ["Mo", 1.61, 8.0, 3.95], ["Mo", 3.21, 9.59, 0.01], ["Mo", 4.8, 11.2, -3.94], ["Mo", 4.81, 7.98, 3.93], ["Mo", -6.42, 12.78, 0.0], ["Mo", -4.79, 14.38, -3.88], ["Mo", -4.85, 17.58, -3.96], ["Mo", -4.83, 11.18, 3.94], ["Mo", -3.19, 12.8, 0.03], ["Mo", -1.61, 14.58, -4.06], ["Mo", -3.25, 9.61, 7.93], ["Mo", -1.62, 11.19, 3.93], ["Mo", -0.02, 12.79, -0.02], ["Mo", 1.59, 14.41, -3.93], ["Mo", -0.19, 9.6, 7.79], ["Mo", 1.61, 11.22, 3.95], ["Mo", 3.2, 12.81, -0.02], ["Mo", 4.8, 14.42, -3.95], ["Mo", 3.48, 9.6, 7.83], ["Mo", 4.81, 11.23, 3.94], ["Mo", -4.81, 17.58, 3.94], ["Mo", -4.84, 14.39, 3.94], ["Mo", -3.24, 16.02, 0.04], ["Mo", -3.26, 12.76, 7.84], ["Mo", -1.64, 14.39, 3.96], ["Mo", -0.03, 16.03, 0.04], ["Mo", -0.01, 12.75, 7.95], ["Mo", 1.4, 14.39, 3.85], ["Mo", 3.21, 16.01, -0.03], ["Mo", -3.23, 19.18, -0.02], ["Mo", -3.25, 16.01, 7.86], ["Mo", -1.6, 17.61, 3.98], ["Mo", -0.02, 19.21, 0.0]]}, "notes_on_the_results": {"doubts": ["In r²SCAN, PBEsol and LDA the cells differ so much that the value is over 15% unsure.", "In r²SCAN, PBEsol and LDA a higher range of η moves the value by over 20%.", "In r²SCAN, PBEsol and LDA the cells have so few levels near the Fermi level that the extrapolation is doubtful.", "The perfect crystal has few or slow carriers, which so few k-points sample poorly, so with few or weak defects the value may be off severalfold."]}, "run_times": ["relaxations with the learned potential PET-MAD, and not DFT, 5 runs (55 to 195 atoms): 28 to 90 s each on 4 vCPUs (AMD EPYC, Intel Xeon).", "PBEsol relaxation, in VASP, 6 runs (189 to 195 atoms): 452 to 4,466 s each on 32 vCPUs (AMD EPYC).", "r²SCAN single point with optical matrix elements, in VASP, 6 runs (189 to 195 atoms): 786 to 2,276 s each on 32 vCPUs (AMD EPYC, Intel Xeon).", "PBEsol single point with optical matrix elements, in VASP, 6 runs (189 to 195 atoms): 514 to 916 s each on 32 vCPUs (AMD EPYC, Intel Xeon).", "LDA single point with optical matrix elements, in VASP, 6 runs (189 to 195 atoms): 697 to 1,193 s each on 32 vCPUs (AMD EPYC)."]}